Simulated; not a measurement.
{"formula": "GaAlSb2", "space_group": "I-42d", "property": "barrier to an ion's migration", "of": {"ion": "Al", "charge": 3, "mechanism": "vacancy", "path": "the easiest"}, "method": {"name": "r²SCAN+rVV10 in a supercell, on paths from nudged elastic bands in the learned potential PET-MAD", "program": "The DFT code, with UPET 0.3.1 and ASE 3.30 for the paths"}, "notes": ["The barrier is the least energy, above the lowest form of one isolated vacancy, at which the hops that were found join into an endless path. The energy to make the vacancy, its binding to other defects, and zero-point motion are left out.", "The supercell has 64 atoms and repeats every 12.3 Å, with the crystal's lattice held. The vacancy is made by removing Al³⁺, against a uniform background charge, so no polaron goes with it. A real vacancy may take a lower charge than that.", "The potential's own figures and the size corrections come from structures that the learned potential PET-MAD relaxed and DFT didn't. The potential was trained on r²SCAN, and has no notion of charge.", "Each energy has its own size correction, for the strain between the defect and its periodic copies, which the potential finds in a cell of 320 atoms. By a sum over point charges, the charge's interaction with its copies makes the barrier too high by about 1.0 eV divided by the static permittivity, which wasn't calculated.", "The search follows a limited number of forms and hops, and can miss a lower path.", "Fixed settings of the search for hops, unless a run says otherwise: BFGS relaxes the defect's forms to 0.015 eV/Å or for 150 steps, whichever comes first. Each hop is first relaxed halfway along, in up to 5 of the roomiest ways past the atoms in between. Only hops that may bear on a barrier, and a few more, get a band, by one of those ways. Another way gets one only if its middle lies below that band's top, so a lower way can be missed. A band starts with 5 to 9 images between its ends, and has springs of 1 eV/Å² and the improved tangent. FIRE moves it to 0.3 eV/Å or for 25 steps, and then, with its top image climbing and looser limits for the others, to 0.04 eV/Å or for 80 steps. A band that passes a resting place is split there. A top image that hasn't settled is then moved on its own, by BFGS. A hop is given up if its ends relax to other places, if over 0.12 eV/Å is left on its top image, or if an atom jumps over 2.2 Å between images. In a larger cell BFGS relaxes each form and saddle to 0.01 eV/Å or for 110 steps, with a saddle kept from moving along its band. Any band still running 120 minutes into the search is stopped, and so is any relaxation at 180 minutes.", "Fixed settings of DFT's correction of a hop: it takes up to 10 quasi-Newton steps, which start from the potential's force constants and move no atom over 0.2 Å. They end once the next is predicted to change the energy by under 0.02 eV, or 0.06 after the last that is allowed, and that change is added. A saddle whose first forces reach 0.15 eV/Å (rms) is also tested by a step off it, if any step is left.", "The values leave out spin–orbit coupling.", "The remaining notes are on the crystal's structure and ground state.", "Without spin–orbit coupling, a narrow gap in r²SCAN+rVV10 of a compound of Sb, Te, Hg or Tl can be too wide as well as too narrow.", "With spin–orbit coupling a gap in r²SCAN+rVV10 is usually too narrow, so it needn't be nearer the real one than the gap without."], "caution": "Some of these results are doubtful; see the notes after them.", "values": {"barrier_eV": 1.75, "path_crosses_the_crystal": "in all three directions", "hops_calculated_in_DFT": [{"between": "two Al sites", "length_Å": 4.33, "direction": "along ⟨201⟩", "saddle_above_the_lowest_form_eV": 1.75}], "neighbours_of_the_moving_ion": {"at_the_limiting_saddle": "3 Sb at 2.55 to 2.72 Å, 1 more Sb at 3.39 Å and 2 Ga at 3.53 to 3.63 Å", "nearest_other_atom_there": "Sb at 3.53 Å", "nearest_Sb_there_had_they_not_moved": "2.27 to 2.79 Å", "nearest_Sb_when_it_is_on_its_lattice_site": "4 at 2.66 Å"}, "size_correction_in_the_barrier_eV": 0.03, "by_the_learned_potential_alone": {"barrier_eV": 1.49, "energies_along_the_limiting_hop_without_size_correction_eV": [0.0, 0.27, 1.05, 1.45, 1.39, 1.33, 1.35, 1.19, 0.68, 0.17, 0.0], "limiting_hop_bows_by_Å": 0.9}}, "structure": {"cell": {"a": 6.141, "c": 12.228}, "sites": [["Ga", "4a", 0, 0, 0], ["Al", "4b", 0, 0, 0.5], ["Sb", "8d", 0.2476, 0.25, 0.125]], "relaxed_in": "r²SCAN+rVV10", "starting_structure": "a calculated one from the Alexandria database"}, "ground_state": {"method": "r²SCAN+rVV10", "program": "dft", "energy_above_hull_meV_per_atom": 3, "magnetic_order": "none"}, "notes_on_the_results": {"notes": ["On the potential's vacancy and saddle, r²SCAN+rVV10 found forces of 0.16 eV/Å (rms). Relaxing them in r²SCAN+rVV10 moved atoms by up to 0.23 Å. That took 1 step for the vacancy and 2 steps for the saddle.", "Of 2 candidate hops, the potential has a finished band for 1. Those with no finished band include one of 6.14 Å along a, whose roughly relaxed middle lies at 2.81 eV.", "In the supercell the potential has 1.45 eV for the saddle that limits its own easiest path, and on the same structures, with no atom moved, a second potential, PET-OMat, has 1.27 eV."]}, "run_times": {"this_property": ["The learned potential PET-MAD, relaxations and nudged elastic bands for a vacancy's hops, then single points of the smaller cell in PET-OMat (63 atoms, at least 1 path, minima and saddles relaxed again with 319 atoms): 86 s on 16 vCPUs (AMD EPYC).", "The learned potential PET-MAD, finite-difference Hessian to precondition DFT's steps, 2 runs (63 atoms): 59 to 63 s each on 4 vCPUs (AMD EPYC).", "r²SCAN+rVV10 single point, 6 runs (63 atoms, 1 k-point, charged cell): 30 to 38 s each on 4 vCPUs (AMD EPYC), summing to 3.4 min.", "Together these used 45 vCPU-minutes."]}}